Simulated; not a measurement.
{"formula": "La3Fe4Ga4", "space_group": "I-43m", "property": "magnetocrystalline anisotropy and orbital moments", "method": {"name": "r²SCAN with spin–orbit coupling, in the projected form, by second variation, summed by tetrahedra, without the spins' canting", "program": "dft", "known_error": "On 20 ferromagnetic metals in our tests, given their measured structures and orders, it had the measured easy direction for 16 and the anisotropy constant within a factor of two for 10, but another order can reverse its sign. r²SCAN has no unique form for spins that can tilt. On 60 random magnets with small cells, in the DFT code but with smearing, older PAW data and coarser k-meshes, the spin–orbit part in its multicollinear form, which we trust less, differed from the projected form's by a median of 21%, and had the other sign for 6."}, "notes": ["In the calculated order, spins are parallel out to 2.49 Å, and opposed in half of the Fe–Fe pairs at 4.84 Å and in 2/3 at 6.18 Å. The real crystal's pattern can be another.", "The anisotropy is for 0 K, and includes the dipolar energy. We haven't tested the orbital moments against measurements.", "The remaining notes are on the crystal's structure and ground state.", "r²SCAN puts the magnetic metals Cr, Fe and Co too low in energy beside many of their compounds, so one that has been made can seem unstable, most of all where that element is among its competing phases.", "A non-collinear magnetic order, of which none was calculated, may be lower.", "r²SCAN can give a metal moments that are too large, or that the real one lacks, and can choose the wrong order."], "caution": "The crystal's structure or ground state is in some doubt; see the notes after the results.", "structure": {"cell": {"a": 7.679}, "sites": [["La", "6b", 0, 0.5, 0.5], ["Fe", "8c", 0.1145, 0.1145, 0.1145], ["Ga", "8c", 0.3003, 0.3003, 0.3003]], "relaxed_in": "r²SCAN", "starting_structure": "a calculated one from the Alexandria database"}, "values": {"anisotropy_constant_MJ_per_m3": 0.16, "anisotropy_energy_meV_per_magnetic_atom": 0.057, "easy_axis": "[1 0 −1]", "hard_axis": "[101]", "direction_is_clear_of_the_k_point_error": true, "orbital_moments_μB": {"spins along [1 0 −1]": {"Fe": 0.056, "Ga": -0.002}, "spins along b": {"Fe": 0.053, "Ga": -0.002}}}, "ground_state": {"method": "r²SCAN", "program": "dft", "energy_above_hull_meV_per_atom": 159, "magnetic_order": "antiferromagnetic"}, "notes_on_the_results": {"notes": ["Spin–orbit coupling is added to the collinear state by second variation. In r²SCAN the spin moments within atomic spheres are La ±0.03 and 0.00; Fe ±2.78; Ga ±0.07 and 0.00 μB.", "The easiest direction is [1 0 −1]. Spins along b cost 0.057 meV per magnetic atom more, and along [101], the hardest, 0.155. The barrier between the first two is K = 0.161 MJ/m³, to within about 0.009 from the k-points and how they are summed. The order has less symmetry than the crystal, and this is for the domain whose spins are reversed by the shortest step along [111] and kept by that along [1 1 −1].", "In meV per magnetic atom, the energy along b less that along [1 0 −1] is made of +0.052 from spin–orbit coupling in second variation with smearing, −0.003 from removing the smearing and +0.008 from the dipolar fields between the atoms (without a sample's shape). Half the change in each element's spin–orbit energy is La −0.013, Fe +0.074, Ga −0.010. That splits what two elements cause together equally between them, and would add up to the first part if second order were exact.", "Orbital moments are means over a site's atoms, projected on orthogonalised (Löwdin) atomic orbitals, in second variation, and positive where parallel to the atom's spin.", "The dipolar part is summed over the spin density of the run without spin–orbit coupling. It leaves out each atom's field on itself, taking an atom to be all the points that lie nearest to it.", "In its projected form, r²SCAN sees the spin density only along the direction that is being tested, so a tilt of the spins away from that direction has no exchange field. Symmetry lets the spins cant when they lie along some of these directions. The projected form leaves out the energy of that canting, which can exceed the whole anisotropy, and reverse its sign.", "The finest k-mesh has 864 points. The directions' energies are summed on it by tetrahedra, which have no smearing but converge more slowly with the k-mesh. The density, the spin and orbital moments and the elements' shares have a Gaussian smearing of 0.1 eV. The PAW data and the cutoff, of 561 eV, are the defaults of the DFT code.", "The remaining notes are on the crystal's structure and ground state.", "In its magnetic order, a distortion strains the crystal by up to 0.8% and shifts atoms by up to 0.09 Å, which is averaged out in the structure that is given."]}, "run_times": {"this_property": ["r²SCAN single point (22 atoms, 108 k-points, spin-polarised): 96 s on 8 vCPUs (Intel Xeon).", "NumPy and SciPy, dipolar sum over the spin density: 19 s on 8 vCPUs (Intel Xeon).", "r²SCAN single point with force-theorem magnetic anisotropy, continued from the converged state (22 atoms, 108 k-points, 864-point k-mesh for the non-self-consistent bands, spin-polarised): 17 min on 8 vCPUs (Intel Xeon).", "Together these used 2.6 vCPU-hours."]}}